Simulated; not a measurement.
{"formula": "BaSrSn", "space_group": "F-43m", "property": "spin–orbit splittings at the band edges", "method": {"name": "r²SCAN with spin–orbit coupling", "program": "dft", "known_error": "In our tests on 11 semiconductors with no atom heavier than tellurium, r²SCAN's split-off energies were typically 5% under the measured ones (in Carrier and Wei, arXiv:cond-mat/0403409), while its gaps are usually too narrow, and its spin splittings have had only one test against measurement (Sakano et al., arXiv:1205.3005)."}, "notes": ["The bands, and so the gap, were made self-consistent with spin–orbit coupling, with no atom moved."], "caution": "The crystal's structure or ground state is in some doubt; see the notes after the results.", "values": {"r²SCAN_gap_without_the_coupling_eV": 0.52, "r²SCAN_gap_with_the_coupling_eV": 0.48, "valence_top_at": "X", "conduction_bottom_at": "X", "valence_spin_splitting_meV": 6, "valence_spin_splitting_coefficient_α_eV_Å": 0.17, "conduction_spin_splitting_meV": 0, "conduction_spin_splitting_coefficient_α_eV_Å": "under 0.05"}, "structure": {"cell": {"a": 8.234}, "sites": [["Ba", "4a", 0, 0, 0], ["Sr", "4b", 0.5, 0.5, 0.5], ["Sn", "4c", 0.25, 0.25, 0.25]], "relaxed_in": "r²SCAN", "starting_structure": "a calculated one from the Open Quantum Materials Database"}, "ground_state": {"method": "r²SCAN", "program": "dft", "energy_above_hull_meV_per_atom": 68, "magnetic_order": "none"}, "notes_on_the_results": {"notes": ["Without the coupling, neither edge is a threefold level that lies clear of the other bands, so no split-off energy is given.", "Spins at the valence edge: the band's two branches lie 5.6 meV apart. The edge lies 0.016 Å⁻¹ from X, where time reversal makes them meet, and under 1 meV higher than the band there. Near X they part by 2αk, with a linear coefficient α of 0.17 eV Å across [1 0 0] and next to nothing along it. The two branches carry next to no spin.", "Spins at the conduction edge: the band's two branches lie within 1 meV of each other. Near X they have no splitting that is linear in k, or one with a coefficient under 0.05 eV Å. The fit gives about 0.041, which is too small to be resolved here.", "The remaining notes are on the crystal's structure and ground state.", "The crystal lies 68 meV per atom above another structure of this formula, one built by analogy with a form of BaCaSn, in space group Pnma.", "At its size, the gap in r²SCAN is typically 20 to 40% too narrow, by our tests, and can be under half the real one."]}, "run_times": {"this_property": ["r²SCAN+SOC single point with band energies (3 atoms, 5×5×5 k-mesh, with a search for the band edges over many further k-points): 5 s on 16 vCPUs (AMD EPYC)."]}}